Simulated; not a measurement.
{"formula": "CuI", "space_group": "P-3m1", "property": "band gap", "method": {"name": "HSE06, without phonons or spin–orbit coupling, but for the values that name the coupling", "program": "dft", "known_error": "In our tests on 80 compounds of Cu or Ag, HSE06 missed the measured gap by 0.35 eV on average, and was usually too narrow."}, "notes": ["The change that spin–orbit coupling makes to the gap is from HSE06 made self-consistent with it.", "The remaining notes are on the crystal's structure and ground state.", "r²SCAN binds monovalent Cu in halides too weakly against divalent Cu and the metal, by 0.3 to 0.5 eV for each Cu atom in our tests against measurement. So it makes the real CuCl, CuBr and CuI unstable, and halides with less Cu too stable."], "values": {"band_gap_eV": 2.95, "gap_type": "direct", "valence_top_at": "Γ", "conduction_bottom_at": "Γ", "least_direct_gap_eV": 2.95, "band_gap_with_spin_orbit_eV": 2.64, "least_direct_gap_with_spin_orbit_eV": 2.64}, "measured": ["Measured on CuI (γ, zincblende, F-43m): band gap 3.12 eV (0 K, direct).", "Measured on CuI (F-43m): band gap 3.1 eV (approximate value).", "Measured on CuI (sphalerite, F-43m): band gap 2.95 eV (298 K, direct).", "Measured on CuI (F-43m): band gap 3.12 eV.", "Measured on CuI (F-43m): band gap 2.95 eV (298 K).", "Measured on CuI (zincblende, F-43m): band gap 3.12 eV (4 K, exciton absorption series)."], "structure": {"cell": {"a": 4.095, "c": 7.211}, "sites": [["Cu", "2d", "1/3", "2/3", 0.0927], ["I", "2d", "1/3", "2/3", 0.7356]], "relaxed_in": "r²SCAN+rVV10", "starting_structure": "a calculated one from the Open Quantum Materials Database"}, "ground_state": {"method": "r²SCAN+rVV10", "program": "dft", "energy_above_hull_meV_per_atom": 13, "band_gap_eV": 2.09, "band_gap_with_spin_orbit_eV": 1.86, "magnetic_order": "none"}, "run_times": {"this_property": ["HSE06 single point with band energies (4 atoms, 144 k-points, bands at 1 k-point): 17 s on 16 vCPUs (AMD EPYC).", "HSE06 single point (4 atoms, 48 k-points): 7 s on 16 vCPUs (AMD EPYC).", "HSE06+SOC single point (4 atoms, 48 k-points): 32 s on 16 vCPUs (AMD EPYC).", "Together these used 15 vCPU-minutes."]}}